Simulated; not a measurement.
{"formula": "Na3Bi", "space_group": "P6_3/mmc", "property": "electronic permittivity and Born charges", "method": {"name": "HSE06 perturbation theory, with the ions held, on the structure from r²SCAN+rVV10", "program": "dft", "known_error": "In our tests of HSE06 on 19 crystals without moments, the electronic permittivity was typically 2% from the measured one, and at worst 35% too low."}, "notes": ["The structure's stability wasn't tested in HSE06.", "The remaining notes are on the crystal's structure and ground state.", "Without spin–orbit coupling, the gap in r²SCAN+rVV10 of a compound of Pb, Bi or Po can be far wider than the real one, as it is in PbTe and Bi₂Te₃.", "With spin–orbit coupling a gap in r²SCAN+rVV10 is usually too narrow, so it needn't be nearer the real one than the gap without."], "caution": "Some of these results are doubtful; see the notes after them.", "structure": {"cell": {"a": 5.397, "c": 9.601}, "sites": [["Na", "2b", 0, 0, 0.25], ["Na", "4f", "1/3", "2/3", 0.5832], ["Bi", "2c", "1/3", "2/3", 0.25]], "relaxed_in": "r²SCAN+rVV10", "starting_structure": "a measured one from the Crystallography Open Database"}, "values": {"electronic_permittivity": null, "refractive_index": null, "principal_refractive_indices": null, "birefringence": null, "reflectance_below_the_gap": null, "electronic_polarisability_Å3_per_formula_unit": null, "electronic_permittivity_tensor": null, "born_charges_e": null}, "ground_state": {"method": "r²SCAN+rVV10", "program": "dft", "energy_above_hull_meV_per_atom": 0, "magnetic_order": "none"}, "notes_on_the_results": {"notes": ["The field's first k-mesh was too coarse, so HSE06's response is from a finer one.", "The numbers that follow are only as calculated, and are too unsure to count as results. In HSE06 the least direct gap is under our limit of 0.3 eV, below which the response to a field may not be converged.", "Electronic permittivity ε∞, with the ions held: 10.94 in the plane of a and b and 9.30 along c, with a mean of 10.39. Well below the gap and above the vibrations, the mean gives a refractive index of 3.224, and the birefringence is 0.258, with the lower index for a field along c.", "Born charges in e, as means over directions: Na1 +0.88 (principal values +0.32, +1.15 and +1.15), Na2 +1.01 (principal values +0.91, +0.91 and +1.21), Bi −2.89.", "Where the gap without exact exchange is narrow or closed, as it is here, HSE06's electronic permittivity can be far off.", "Spin–orbit coupling closes the gap in r²SCAN+rVV10, so these values, which leave it out, may be far off."]}, "run_times": {"this_property": ["HSE06 single point (8 atoms, 48 k-points): 11 s on 16 vCPUs (AMD EPYC).", "HSE06 DFPT permittivity and Born charges with their ground state, 2 runs (8 atoms, 18-point k-mesh for the exact exchange in that response): 9.9 min (48 k-points, 600-point k-mesh for the field's response in a reduced basis) and 14 min (196 k-points, 1,568-point non-uniform k-mesh for the field's response in a reduced basis) on 32 vCPUs (AMD EPYC).", "Together these used 13 vCPU-hours."]}}